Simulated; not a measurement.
{"formula": "Mg2SnSiAs4", "space_group": "I-4", "property": "refractive index and optical absorption", "method": {"name": "r²SCAN+rVV10 by independent particles, moved to HSE06's gap, without excitons, local fields, phonons or spin–orbit coupling", "program": "dft", "known_error": "In our tests on 54 crystals with direct gaps over 1.2 eV, it missed the refractive index measured below the gap by 3% on average, while Abbe numbers were about a quarter too high, and absorption near the edge was often only half the measured."}, "notes": ["The onsets share the error of HSE06's gap. In our tests on 150 semiconductors to which it gave 1 to 4 eV, HSE06 missed the measured gap by 0.3 eV on average, and was up to about 1 eV too narrow in ionic ones.", "The remaining notes are on the crystal's structure and ground state.", "The gap in r²SCAN+rVV10 is typically 20 to 30% too narrow, by our tests."], "caution": "Some of these results are doubtful; see the notes after them.", "values": {"refractive_index_at_long_wavelengths": 3.02, "electronic_permittivity": 9.13, "refractive_index_at_589_nm": 3.62, "refractive_index_at_589_nm_by_polarisation": {"across c": 3.58, "along c": 3.69}, "birefringence_at_long_wavelengths": 0.046, "birefringence_at_589_nm": 0.113, "abbe_number": null, "onset_of_direct_absorption_at_1_per_μm_eV": 1.99, "onset_above_band_gap_eV": 0.1, "onset_of_direct_absorption_at_10_per_μm_eV": 2.56, "direct_absorption_at_589_nm_per_μm": 2.4, "efficiency_of_an_ideal_solar_cell_0.5_μm_thick_by_direct_absorption_percent": 22.0}, "structure": {"cell": {"a": 5.98, "c": 11.289}, "sites": [["Mg", "2a", 0, 0, 0], ["Mg", "2c", 0, 0.5, 0.25], ["Sn", "2b", 0, 0, 0.5], ["Si", "2d", 0, 0.5, 0.75], ["As", "8g", 0.2298, 0.268, 0.8665]], "relaxed_in": "r²SCAN+rVV10", "starting_structure": "a calculated one from the Open Quantum Materials Database"}, "ground_state": {"method": "r²SCAN+rVV10", "program": "dft", "energy_above_hull_meV_per_atom": 3, "magnetic_order": "none"}, "notes_on_the_results": {"notes": ["Every transition is moved up by 0.30 eV, which makes the least direct gap 1.89 eV, as in HSE06. That is also its band gap.", "The transition across r²SCAN+rVV10's least direct gap, at Γ, is allowed: its Kane energy 2|p|²/m is 4.1 eV, as a mean over polarisations (0.00 across c and 12 along c). Another strong transition lies only 0.09 eV higher, and isn't counted.", "Some polarisation reaches 1 per μm at 1.93 eV, and at 2.01 eV all of them do, a spread of 0.09 eV. By axis, it is first reached at 2.01 eV across c and 1.93 eV along c.", "Up to 9 eV, the mean ε₂, smoothed, has peaks of 11 at 2.9 eV and 15 at 4.7 eV.", "Light of 589 nm lies above the direct gap, so the index there is the real part of a complex one, which we haven't tested and which can change fast with the wavelength. The mean index rises by 0.7660 from 656 to 486 nm, for an Abbe number of 3.4, which doesn't count, since the crystal absorbs at or near those wavelengths.", "Sunlight (AM1.5G) offers 17.1 mA/cm² above the band gap of 1.89 eV, of which a film 500 nm thick on a mirror, with no reflection at its front, absorbs 15.0. With only the radiative loss of a perfect absorber with that gap, a film's efficiency would be 22.0%.", "Spin–orbit coupling, which is left out, narrows the least direct gap by 0.08 eV, and may move the onsets by as much."]}, "run_times": {"this_property": ["HSE06 single point with band energies (8 atoms, 4×4×4 k-mesh, bands at 3 k-points): 45 s on 16 vCPUs (AMD EPYC).", "r²SCAN+rVV10 single point with independent-particle optics, 2 runs (8 atoms, 75 k-points): 21 s (1 k-point for the optics, 15 empty bands) and 79 s (38 empty bands) on 4 vCPUs (AMD EPYC).", "Together these used 19 vCPU-minutes."]}}